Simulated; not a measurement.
{"formula": "Gd2MgO2Se2", "space_group": "P4_2/nmc", "property": "refractive index and optical absorption", "method": {"name": "r²SCAN by independent particles, moved to HSE06's gap, without excitons, local fields, phonons or spin–orbit coupling", "program": "dft", "known_error": "We have no test on magnets, and in our tests on 54 other crystals with direct gaps over 1.2 eV, it missed the refractive index measured below the gap by 3% on average."}, "notes": ["In a magnet one shift for all transitions is crude, and those within an ion's own shell, which colour many such crystals, are missing. r²SCAN misplaces the f levels of Gd, so the transitions from or to them are unreliable.", "The onsets share the error of HSE06's gap. In our tests on 150 semiconductors to which it gave 1 to 4 eV, HSE06 missed the measured gap by 0.3 eV on average, and was up to about 1 eV too narrow in ionic ones.", "The remaining notes are on the crystal's structure and ground state.", "The gap in r²SCAN is typically 20 to 30% too narrow, by our tests.", "r²SCAN can choose the wrong magnetic order, or give one to a crystal that really has none."], "structure": {"origin_choice": 2, "cell": {"a": 3.898, "c": 18.356}, "sites": [["Gd", "4d", 0.25, 0.25, 0.0629], ["Mg", "2a", 0.75, 0.25, 0.75], ["O", "4c", 0.75, 0.25, 0.5007], ["Se", "4d", 0.25, 0.25, 0.3421]], "relaxed_in": "r²SCAN", "starting_structure": "a calculated one, made by putting other elements into a structure from the Materials Project or the Crystallography Open Database and relaxing it with the learned potential PET-OMat"}, "values": {"refractive_index_at_long_wavelengths": 2.29, "electronic_permittivity": 5.26, "refractive_index_at_589_nm": 2.39, "refractive_index_at_589_nm_by_polarisation": {"across c": 2.43, "along c": 2.32}, "birefringence_at_long_wavelengths": 0.087, "birefringence_at_589_nm": 0.106, "abbe_number": 18, "onset_of_direct_absorption_at_1_per_μm_eV": 3.75, "onset_above_band_gap_eV": 0.4, "onset_of_direct_absorption_at_10_per_μm_eV": 4.39, "direct_absorption_at_589_nm_per_μm": 0, "efficiency_of_an_ideal_solar_cell_0.5_μm_thick_by_direct_absorption_percent": 0.6}, "ground_state": {"method": "r²SCAN", "program": "dft", "energy_above_hull_meV_per_atom": 29, "magnetic_order": "antiferromagnetic"}, "notes_on_the_results": {"notes": ["Every transition is moved up by 0.45 eV, which makes the least direct gap 3.51 eV, as in HSE06. The band gap in HSE06 is 3.35 eV, and without phonons nothing is absorbed between the two.", "The transition across r²SCAN's least direct gap, at Γ, is weak: its Kane energy 2|p|²/m is 0.55 eV, as a mean over polarisations (0.82 across c and 0.00 along c). That is summed over the 2 transitions within about 0.03 eV of the lowest. The first transition at that point whose mean Kane energy is 1 eV or more lies 0.58 eV higher.", "Some polarisation reaches 1 per μm at 3.72 eV, and at 3.98 eV all of them do, a spread of 0.27 eV. By axis, it is first reached at 3.72 eV across c and 3.98 eV along c.", "Up to 11 eV, the mean ε₂, smoothed by 0.1 eV, has peaks of 7.8 at 5.2 eV, 7.2 at 6.4 eV and 8.2 at 7.4 eV."]}, "run_times": {"this_property": ["HSE06 single point with band energies (14 atoms, 36 k-points, bands at 4 k-points, spin-polarised): 85 s on 16 vCPUs (Intel Xeon).", "PBEsol+U single point (14 atoms, 16 k-points, spin-polarised): 9 s on 4 vCPUs (Intel Xeon).", "HSE06 single point (14 atoms, 36 k-points, spin-polarised): 50 s on 16 vCPUs (Intel Xeon).", "r²SCAN single point with independent-particle optics (14 atoms, 128 k-points, 64-point k-mesh for the optics, 192 bands, k·p interpolation between the k-points, spin-polarised): 3.4 min on 4 vCPUs (Intel Xeon).", "r²SCAN single point with independent-particle optics (14 atoms, 128 k-points, 1 k-point for the optics, 74 empty bands, spin-polarised): 2.9 min on 4 vCPUs (Intel Xeon).", "Together these used 62 vCPU-minutes."]}}